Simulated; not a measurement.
{"formula": "RaCrP2O7", "space_group": "P-1", "property": "magnetic ordering temperature, exchange couplings and magnons", "method": {"name": "r²SCAN+U (U = 1 eV on Cr) fit to collinear orders' energies, with a classical Monte Carlo", "program": "The DFT code and UppASD 6.0.2", "known_error": "On oxides and fluorides with a U it was mostly too low, and came within a quarter of the measured ordering temperature for 7 of 9 in our first test but only 1 of 11 in a second, where it gave 0.1 to 2 times the measured one, and it was far too high for a ferromagnetic iodide."}, "notes": ["These values belong to the calculated collinear order, which may well not be the real one, and another order would have others.", "The couplings are from the energies of collinear orders, with the relaxed crystal held. 18 runs were made, in cells of up to 44 atoms. The k-meshes have 16 to 36 points.", "The model leaves out anisotropy, which can hold a collinear order against a small gain.", "The Curie–Weiss temperature is much rougher than an ordering temperature, and can have the wrong sign where couplings compete.", "A coupling's neighbours are the number of such pairs that an atom of its first site has, on average.", "With the same couplings, quantum spins S would have mean-field and Curie–Weiss temperatures (S + 1)/S times as large as these classical ones.", "With a U the couplings and magnons may still be too strong. Classical spins order too low, which can hide that in the temperature.", "The values leave out spin–orbit coupling.", "The remaining notes are on the crystal's structure and ground state.", "Nearly all the compounds of Ra from which the hull is built are copies of like elements' compounds, so a missing competing phase is likelier than usual.", "In our tests on oxides, the gap in r²SCAN with a U missed measured ones by 0.5 eV on average, and was about as often too wide as too narrow.", "r²SCAN+U can choose the wrong magnetic order, or give one to a crystal that really has none."], "caution": "Some of these results are doubtful; see the notes after them.", "values": {"neel_temperature_K": null, "mean_field_temperature_K": null, "curie_weiss_temperature_K": -3.5, "model_keeps_the_order": false, "magnon_bandwidth_meV": null, "mean_spins_with_what_they_induce_μB": {"Cr": 4.0}, "chief_couplings": [{"pair": "Cr–Cr", "distance_Å": 3.6, "neighbours": 1, "spins": "opposed", "J_meV": -0.31}, {"pair": "Cr–Cr", "distance_Å": 4.44, "neighbours": 1, "spins": "parallel", "J_meV": -0.17}, {"pair": "Cr–Cr", "distance_Å": 5.38, "neighbours": 2, "spins": "opposed", "J_meV": -0.4}, {"pair": "Cr–Cr", "distance_Å": 5.76, "neighbours": 1, "spins": "opposed", "J_meV": 0.17}, {"pair": "Cr–Cr", "distance_Å": 5.9, "neighbours": 1, "spins": "parallel", "J_meV": 0.18}, {"pair": "Cr–Cr", "distance_Å": 6.41, "neighbours": 1, "spins": "parallel", "J_meV": 0.01}, {"pair": "Cr–Cr", "distance_Å": 6.95, "neighbours": 1, "spins": "opposed", "J_meV": 0.01}]}, "structure": {"cell": {"a": 5.379, "b": 7.496, "c": 7.758, "alpha": 103.33, "beta": 90.35, "gamma": 93.69}, "sites": [["Ra", "2i", 0.2201, 0.2721, 0.4262], ["Cr", "2i", 0.2038, 0.1453, 0.9003], ["P", "2i", 0.2778, 0.6853, 0.9042], ["P", "2i", 0.2869, 0.7635, 0.2823], ["O", "2i", 0.0725, 0.8221, 0.9136], ["O", "2i", 0.0639, 0.8841, 0.2954], ["O", "2i", 0.2333, 0.5183, 0.7576], ["O", "2i", 0.2645, 0.6217, 0.091], ["O", "2i", 0.2773, 0.6529, 0.4219], ["O", "2i", 0.4673, 0.1201, 0.71], ["O", "2i", 0.4651, 0.2149, 0.0967]], "relaxed_in": "r²SCAN+U (U = 1 eV on Cr)", "starting_structure": "a guess, made by putting other elements into another crystal's structure, with its cell estimated from like compounds, by learned potentials and a fit to DFT's volumes"}, "ground_state": {"method": "r²SCAN+U", "program": "dft", "energy_above_hull_meV_per_atom": 0, "magnetic_order": "antiferromagnetic"}, "notes_on_the_results": {"notes": ["They are fitted to E = −Σ J e·e over pairs of unit vectors, so a positive J favours parallel spins. There are 7 couplings, out to 7.0 Å, which take in those of longer bonds. The fit misses the energies by 0.00 meV per spin, where those energies span 1.3 meV per spin.", "All of one atom's couplings add up to: Cr +0.94 meV. In such a sum each counts as positive where it favours this order. In the model, parallel spins lie 0.92 meV per spin above this order, with the structure held.", "Cooled in UppASD, the model ends in a spiral or canted state, 0.02 meV per spin below this order. That gain is 3.2% of the cooled state's energy. In that state the Cr–Cr pairs at 5.76 Å that are opposed in this order have a mean cosine of −0.02, and the Cr–Cr pairs at 5.90 Å that are parallel in this order have a mean cosine of +0.40.", "In a classical Monte Carlo (UppASD) the cooled state orders at 0.90 K, against 3.8 K in mean field. Since that state isn't the collinear order that was calculated, neither of its temperatures is given as a value. In one direction its order has next to no stiffness, since its layers or chains are hardly coupled or since couplings cancel, and a lone layer or chain of such spins never quite orders. So the Monte Carlo's figure is only an estimate: the temperature at which the order spreads across the finite sample that was simulated, or across one of its layers. Whether and where the real crystal orders would depend on its anisotropy and on quantum fluctuations, which are left out."]}, "run_times": {"this_property": ["r²SCAN+U single point, 18 runs (spin-polarised): from 34 s (22 atoms, 36 k-points) to 3.2 min (44 atoms, 18 k-points) on 16 vCPUs, summing to 26 min.", "UppASD, classical Heisenberg Monte Carlo temperature scan with the model's ground state (4 spins and 16 couplings per cell, supercells of some thousands of spins): 68 s on 16 vCPUs (AMD EPYC).", "Together these used 7.2 vCPU-hours."]}}